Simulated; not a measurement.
{"formula": "Ag3Rh(PO4)2", "space_group": "C2/m", "property": "large polarons", "method": {"name": "r²SCAN, by Fröhlich's model and Feynman's solution of it, from the band masses, the Born charges and the vibrations at Γ", "program": "dft", "known_error": "In our tests on six simple semiconductors and halides, the electrons' coupling lay within 20% of the value that follows from measurements in five (listed by Devreese, arXiv:cond-mat/0004497) and was half of it in CuCl (whose measured phonon we took from memory), and holes, edges of d or f bands and compounds of Pb, Bi or Po weren't tested."}, "notes": ["The remaining notes are on the crystal's structure and ground state.", "r²SCAN puts Cu's and Ag's filled d levels too high, so such a compound's gap is typically 0.8 to 1.5 eV too narrow, and can close."], "values": {"electron_frohlich_coupling": null, "electron_polaron_binding_meV": null, "electron_polaron_mass_m_e": null, "hole_frohlich_coupling": null, "hole_polaron_binding_meV": null, "hole_polaron_mass_m_e": null, "mean_longitudinal_polar_phonon_meV": null}, "structure": {"cell": {"a": 8.481, "b": 5.378, "c": 7.307, "beta": 93.42}, "sites": [["Ag", "2a", 0, 0, 0], ["Ag", "4i", 0.3262, 0, 0.826], ["Rh", "2c", 0, 0, 0.5], ["P", "4i", 0.3409, 0, 0.3074], ["O", "4i", 0.238, 0, 0.4714], ["O", "4i", 0.2447, 0, 0.1229], ["O", "8j", 0.0481, 0.2673, 0.6936]], "relaxed_in": "r²SCAN", "starting_structure": "a guess, made by putting other elements into another crystal's structure, and relaxing or resizing it with learned potentials"}, "ground_state": {"method": "r²SCAN", "program": "dft", "energy_above_hull_meV_per_atom": 2, "magnetic_order": "none"}, "notes_on_the_results": {"notes": ["A vibration at Γ is imaginary, at 67i cm⁻¹, so the crystal would distort. That vibration's kinetic energy is 100% O. The model can't be solved with that vibration. ε∞, which doesn't depend on the vibrations, is 4.57."]}, "run_times": {"this_property": ["r²SCAN DFPT Γ-point phonons, permittivity and Born charges with their ground state (14 atoms, 96 k-points, further k-points of its own for the field's response): 89 s on 16 vCPUs (Intel Xeon).", "r²SCAN single point with band energies, 2 runs (14 atoms, 64 k-points, bands at 105 k-points): 11 to 12 s each on 16 vCPUs (Intel Xeon).", "r²SCAN single point with band energies, 6 runs (14 atoms, 64 k-points): from 9 s (bands at 8 k-points) to 20 s (bands at 15 k-points) on 4 vCPUs (Intel Xeon), summing to 81 s.", "Together these used 35 vCPU-minutes."]}}